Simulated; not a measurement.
{"formula": "YScSe3", "space_group": "C2/m", "property": "point defect", "of": {"defect": "interstitial H"}, "method": {"name": "DD-RSH-CAM supercell at one k-point, with the atoms held where r²SCAN+rVV10 left them after a search in PBEsol, and corrected for its size", "program": "VASP 6.6.1, with our DFT code for the band gap and the permittivities, and pydefect 0.10.1 for the correction", "known_error": "Hydrogen's levels were 0.13 eV from measured ones on average in eight semiconductors."}, "notes": ["Charges from +1 to −1 were calculated, in a supercell of 50 atoms whose images lie 11.0 Å apart. There, at one mean-value k-point, away from Γ, VASP relaxed twelve defect structures with PBEsol, and then, with r²SCAN+rVV10, the best at each charge that the defect held. A relaxation stops, often at its first step in the second functional, once it is predicted to gain under 4 meV more in the first or 8 meV in the second, and that gain is counted. One that runs out of steps may have up to 50 meV left. The size correction (after Kumagai and Oba) uses a static permittivity of 18 to 26 by axis.", "Only its likeliest places were calculated, so a lower one may have been missed. Only the nearest neighbours are listed, so longer bonds may be left out."], "caution": "The crystal's structure or ground state is in some doubt; see the notes after the results.", "structure": {"cell": {"a": 6.822, "b": 12.063, "c": 6.68, "beta": 109.79}, "sites": [["Y", "4g", 0, 0.3318, 0], ["Sc", "2a", 0, 0, 0], ["Sc", "2d", 0, 0.5, 0.5], ["Se", "4i", 0.25, 0, 0.743], ["Se", "8j", 0.244, 0.156, 0.2535]], "relaxed_in": "r²SCAN+rVV10", "starting_structure": "a calculated one from the Alexandria database"}, "values": {"host_band_gap_eV": 1.7, "stable_charges": [1, -1], "transition_levels": [{"charges": "+1/-1", "above_valence_band_eV": 1.51, "below_conduction_band_eV": 0.19}]}, "ground_state": {"method": "r²SCAN+rVV10", "program": "our DFT code", "energy_above_hull_meV_per_atom": 25, "magnetic_order": "none"}, "notes_on_the_results": {"notes": ["VASP then ran DD-RSH-CAM on two of the defect's structures and on the perfect cell, with the atoms held. Those are the states that were stable in r²SCAN or might become so, and the hybrid hasn't tested any other charge. The valence-band top is the perfect cell's highest level, moved by r²SCAN's step from its k-point to the true top, and the gap of 1.7 eV is DD-RSH-CAM's by our DFT code. DD-RSH-CAM's share of exact exchange falls from 100% at short range to 13% at long range, which is the inverse of the crystal's electronic permittivity, and is half way between at 0.4 Å.", "As the Fermi level rises through the gap, the defect's charge goes from +1 to −1. (+1/−1) lies 1.51 eV above the valence-band top and 0.19 eV below the conduction-band bottom. It takes more than one electron at once (negative U), and there the charge 0 lies 0.18 eV higher by a hydrogen-like estimate.", "Counting from the valence-band top, the study from r²SCAN+rVV10's energies, in HSE06's gap of 1.4 eV, has (+1/−1) at 1.20 eV. That puts (+1/−1) 0.24 eV below HSE06's conduction-band bottom.", "At a charge of +1, it has 1 Se at 1.56 Å. At a charge of −1, it has 1 Sc at 1.88 Å and 1 Y at 2.05 Å.", "The remaining notes are on the crystal's structure and ground state.", "At its size, the gap in r²SCAN+rVV10 is typically 20 to 40% too narrow, by our tests, and can be under half the real one."]}, "run_times": {"this_property": ["Our DFT code, r²SCAN DFPT permittivity and Born charges with their ground state (10 atoms, 4×4×4 k-mesh, further k-points of its own for the field's response): 97 s on 16 vCPUs (Intel Xeon).", "Our DFT code, RPA@r²SCAN dielectric matrix at one q-point with its ground state (10 atoms, 3 k-points, 1,079 empty bands, 150 eV screening cutoff): 24 s on 16 vCPUs (Intel Xeon).", "Our DFT code, DD-RSH-CAM single point (10 atoms, 4×4×4 k-mesh): 4.2 min on 16 vCPUs (Intel Xeon).", "Our DFT code, r²SCAN single point, 2 runs (10 atoms): 8 s (36 k-points) and 21 s (180 k-points) on 4 vCPUs (AMD EPYC).", "Our DFT code, r²SCAN single point with band energies, 3 runs (10 atoms): from 12 s (80 k-points, bands at 4 k-points) to 25 s (36 k-points, bands at 68 k-points) on 4 vCPUs (AMD EPYC), summing to 50 s.", "Our DFT code, HSE06 single point (10 atoms, 4×4×4 k-mesh): 78 s on 16 vCPUs (AMD EPYC).", "Our DFT code, r²SCAN DFPT Γ-point phonons, permittivity and Born charges with their ground state (10 atoms, 4×4×4 k-mesh, further k-points of its own for the field's response): 65 s on 16 vCPUs (AMD EPYC).", "pydefect, finite-size charge corrections, 14 runs: 2 to 4 s each on 4 vCPUs, summing to 44 s.", "Its runs, timed or not, include those on the perfect crystal, and the semilocal search for the defect's structures."]}}